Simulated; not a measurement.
{"formula": "Pb2MgCl6", "space_group": "P4_2/mnm", "property": "electric field gradients and quadrupole couplings", "method": {"name": "r²SCAN+rVV10", "program": "dft", "known_error": "In our tests on 74 crystals, 83 quadrupole couplings of various elements lay typically 10% from the measured ones, and within 25% four times in five, though small ones can be far off."}, "notes": ["The gradients are for atoms at rest. Vzz is the tensor's principal value of largest size. A coupling is the size of eQVzz/h, for the isotope's tabulated quadrupole moment Q (Stone, IAEA, INDC(NDS)-0833, 2021). A site's number counts its element's sites in the structure's order.", "Spin–orbit coupling is left out, which can move the gradients at and beside Pb. In our tests it moved some heavy elements' by next to nothing, and Bi's in Bi₂Se₃ by over half.", "We haven't compared a gradient at Pb with measurement, so the known error doesn't cover it.", "The remaining notes are on the crystal's structure and ground state.", "Without spin–orbit coupling, the gap in r²SCAN+rVV10 of a halide of Tl or Pb is typically about 10% too narrow.", "With spin–orbit coupling a gap in r²SCAN+rVV10 is usually too narrow, so it needn't be nearer the real one than the gap without."], "structure": {"cell": {"a": 6.446, "c": 12.471}, "sites": [["Pb", "4e", 0, 0, 0.3341], ["Mg", "2a", 0, 0, 0], ["Cl", "4f", 0.2777, 0.2777, 0], ["Cl", "8j", 0.3135, 0.3135, 0.3521]], "relaxed_in": "r²SCAN+rVV10", "starting_structure": "a calculated one from the Alexandria database"}, "values": {"sites": {"Pb": {"Vzz_1e21_V_per_m2": -5.04, "asymmetry": 0.68}, "Mg": {"Vzz_1e21_V_per_m2": -0.27, "asymmetry": 0.29, "isotope": "25Mg", "quadrupole_coupling_size_MHz": 1.28, "highest_NQR_line_MHz": 0.378}, "Cl1": {"Vzz_1e21_V_per_m2": -8.6, "asymmetry": 0.68, "Vzz_axis": "at right angles to c", "isotope": "35Cl", "quadrupole_coupling_size_MHz": 17.0, "highest_NQR_line_MHz": 9.12}, "Cl2": {"Vzz_1e21_V_per_m2": -7.68, "asymmetry": 0.33, "Vzz_axis": "at right angles to c", "isotope": "35Cl", "quadrupole_coupling_size_MHz": 15.2, "highest_NQR_line_MHz": 7.72}}}, "ground_state": {"method": "r²SCAN+rVV10", "program": "dft", "energy_above_hull_meV_per_atom": 76, "magnetic_order": "none"}, "notes_on_the_results": {"notes": ["By Löwdin's projections, Cl1's p orbital along the axis of Vzz holds 1.96 electrons, and the two across it 1.81 each on average; Cl2's p orbital along the axis of Vzz holds 1.95 electrons, and the two across it 1.81 each on average. These counts move charge from anions to cations, so they compare only between sites with like neighbours, and to about 0.03 electron. In our tests an imbalance of under 0.2 electron followed the gradient poorly."]}, "run_times": {"this_property": ["r²SCAN+rVV10 single point with electric field gradients (18 atoms, 72 k-points): 36 s on 4 vCPUs (Intel Xeon).", "r²SCAN+rVV10 single point (18 atoms, 72 k-points): 39 s on 4 vCPUs (Intel Xeon).", "Together these used 5.0 vCPU-minutes."]}}